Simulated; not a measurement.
{"formula": "ScTiN2", "space_group": "R-3m", "property": "surface energy and work function", "of": {"face": "(1 0 -1 1)", "terminations": ["Sc, with N at 0.64 Å beneath it as cut", "N, with Ti at 0.67 Å beneath it as cut"]}, "method": {"name": "r²SCAN on a slab", "program": "dft", "known_error": "In our r²SCAN tests, work functions were 0.2 eV too low on average and up to 0.7 (37 faces of 16 crystals), and five elements' mean surface energies within 21% of measurement; compounds' are untested."}, "notes": ["Those differ slightly, which adds to the error of any difference between the runs, and can by itself fail a check.", "The surface stress is rough: in our test on one face of a metal, it went from 0.8 to 1.9 N/m with the mesh and the thickness.", "The slab's two sides differ, so its energy and stress are their means, and any pair of numbers is in the order of the terminations.", "The slab is bare and stoichiometric. A learned potential (PET-OMat) chose its cut and starting positions, from which r²SCAN relaxed it, with its middle held. A reconstruction may have been missed, and no other thickness was tried."], "structure": {"cell": {"a": 3.068, "c": 15.154}, "sites": [["Sc", "3a", 0, 0, 0], ["Ti", "3b", 0, 0, 0.5], ["N", "6c", 0, 0, 0.2454]], "relaxed_in": "r²SCAN", "starting_structure": "a calculated one, made by putting other elements into a structure from the Materials Project or the Crystallography Open Database and relaxing it with the learned potential PET-OMat", "slab": {"atoms": 24, "thickness_A": 15.7, "surface_cell": {"a": 3.07, "b": 5.35, "gamma": 106.7}}}, "values": {"mean_surface_energy_J_per_m2": 2.68, "work_function_eV": [3.1, 4.95], "mean_tensile_surface_stress_averaged_over_directions_N_per_m": 0.2, "outer_atoms_move_out_from_slab_middle_A": [{"Sc": -0.04}, {"N": -0.22}]}, "ground_state": {"method": "r²SCAN", "program": "dft", "energy_above_hull_meV_per_atom": 0, "magnetic_order": "none"}, "notes_on_the_results": {"notes": ["The cut breaks 19.1 Sc–N (2.22 Å), 19.1 Sc–Ti (3.08 Å), 12.7 Sc–Sc (3.07 Å), 12.7 Ti–N (2.14 Å) and 12.7 Ti–Ti (3.07 Å) bonds per nm², for the two new faces together.", "Another cut of this face gives 2.53 J/m²."]}, "run_times": {"this_property": ["The learned potential PET-OMat, first guess at the structure, which DFT may not use (4 atoms): 11 s on 4 vCPUs (AMD EPYC).", "The learned potential PET-OMat, screening and relaxations of candidate slabs, 3 runs (at most 112 atoms): from 24 s (1 face) to 53 s (12 faces) on 16 vCPUs, summing to 1.8 min.", "r²SCAN relaxation in a fixed cell (28 atoms, 72 k-points, cell with vacuum, 5 steps): 18 s on 16 vCPUs (AMD EPYC).", "r²SCAN single point (28 atoms, 162 k-points, cell with vacuum): 46 s on 16 vCPUs (AMD EPYC).", "r²SCAN single point (4 atoms, 4,860 k-points): 29 s on 4 vCPUs (Intel Xeon 6975P-C).", "r²SCAN relaxation in a fixed cell, 3 runs (cell with vacuum): from 23 s (24 atoms, 84 k-points, 6 steps) to 59 s (48 atoms, 42 k-points, 5 steps) on 16 vCPUs (AMD EPYC), summing to 2.3 min.", "r²SCAN single point, 4 runs: from 21 s (8 atoms, 2,475 k-points) to 71 s (24 atoms, 198 k-points, cell with vacuum) on 16 vCPUs (AMD EPYC), summing to 2.4 min.", "r²SCAN single point (4 atoms, 4,950 k-points): 60 s on 4 vCPUs (Intel Xeon).", "r²SCAN single point (48 atoms, 99 k-points, cell with vacuum): 2.5 min on 16 vCPUs (AMD EPYC).", "Together these used 2.8 vCPU-hours.", "These runs were for 4 cuts of its faces together."]}}